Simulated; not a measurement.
{"material": "amorphous Si₆₈B₃₂ oxynitride with 50% N", "family": "silicate glasses and oxynitrides", "design": {"base": "Si", "second": "B", "second_percent": 32, "third": null, "third_percent": 0, "fourth": null, "fourth_percent": 0, "nitrogen": 50}, "nominal_atomic_percent": {"B": 12.94, "N": 29.77, "O": 29.77, "Si": 27.51}, "method": "One cell of this glass, which learned potentials quenched from the melt and DFT then relaxed. One cell's values scatter about the glass's. Springs kept the hot anions from pairing. So fast a quench leaves more disorder than a real glass has, and the composition may really crystallise or unmix. VASP then calculated the cells in r²SCAN+rVV10 at one k-point, without spin. A learned potential proposes how the ions follow a strain or a field, and directions in which it slides are pinned. That can leave one cell's modulus a fifth too high. The moduli are Voigt's averages, an upper bound. Neighbours are counted within 1.32 times the cation's usual distance to its three nearest anions, and their means are over the cations. The mean bond length averages each kind of bond's median. The formation energy is from the elements' crystals and molecules, with no correction. The electrons' responses are plain r²SCAN's. The spectrum is of independent electrons on a finer mesh, with the empty bands raised by HSE06's shift. Tauc's line is fitted where α is 30,000 to 200,000 per cm, and no gap is given where it ends well below the cells' lowest transitions. The index is at 633 nm, from ε∞ in a finite field, with that spectrum's dispersion.", "check_against_measurements": {"summary": "Against measurements on dense films and bulk glasses of oxides and oxynitrides, this method's mean error, and its root-mean-square error in a change, were: density 1% low and 5% (45 cases); Young's modulus 18% low and 21% (29 cases); index 1% high and 3% (34 cases); dielectric constant κ 3% low and 37% (76 cases); Tauc gap 13% low and 23% (31 cases, and 1 with no value). Over amorphous materials of all sorts, they were 1% high and 2% for 50 bond lengths, and 1% high and 13% for 53 coordination numbers. No formation energy or thermal conductivity was compared.", "properties": {"density": {"bar": "met", "least_change_taken_as_resolved": "12%"}, "Young's modulus": {"bar": "missed, with an error in a change of 21% (23% among films), against a bar of 11% and 64% for predicting no change", "least_change_taken_as_resolved": "26%"}, "refractive index": {"bar": "missed, with an error in a change of 4.1% among films, against a bar of 3.5% and 19% for predicting no change", "least_change_taken_as_resolved": "7%"}, "dielectric constant κ": {"bar": "missed, with an error in a change of 37% (45% among films), against a bar of 15% and 90% for predicting no change", "least_change_taken_as_resolved": "57%"}, "Tauc gap": {"bar": "missed, with an error in a change of 23%, against a bar of 9% and 39% for predicting no change", "least_change_taken_as_resolved": "26%"}, "mean bond length": {"bar": "missed, with an error in a change of 2.7% among films, against a bar of 2% and 22% for predicting no change", "least_change_taken_as_resolved": "4%"}, "mean coordination number": {"bar": "missed, with an error in a change of 13% (15% among films), against a bar of 10% and 69% for predicting no change", "least_change_taken_as_resolved": "17%"}}}, "caution": "Some of these results are doubtful; see the notes after them.", "atoms_in_the_cell": {"B": 13, "N": 31, "O": 29, "Si": 28}, "density_g_per_cm3": 2.434, "youngs_modulus_gpa": 120.586, "mean_coordination": 3.61, "mean_bond_length_angstrom": 1.625, "formation_energy_ev_per_atom": -1.766, "bulk_modulus_gpa": 72.27, "shear_modulus_gpa": 49.343, "failures": [], "structure_from_the_learned_potential": {"cubic_cell_side_angstrom": 10.812, "positions_angstrom": {"B": [[4.254, 9.994, 5.809], [9.31, 9.226, 2.534], [2.367, 4.474, 3.528], [5.031, 8.823, 3.013], [8.369, 9.227, 7.179], [9.899, 5.247, 0.72], [10.683, 9.957, 6.756], [5.151, 0.485, 2.533], [3.532, 2.078, 8.263], [9.439, 8.822, 4.981], [1.58, 2.534, 1.989], [6.338, 6.894, 0.507], [8.404, 10.281, 9.069]], "N": [[7.599, 4.131, 8.892], [0.352, 0.449, 10.106], [1.87, 8.222, 3.649], [4.507, 1.648, 3.047], [6.313, 0.984, 1.774], [1.923, 3.233, 0.744], [0.209, 5.229, 10.733], [3.985, 5.319, 6.55], [2.998, 9.539, 6.14], [1.999, 9.746, 0.936], [7.461, 9.379, 8.304], [4.31, 7.578, 2.771], [10.804, 9.207, 5.534], [4.042, 7.408, 8.273], [6.95, 3.473, 3.015], [6.3, 8.426, 3.64], [10.563, 9.59, 1.916], [0.665, 1.374, 2.028], [0.738, 0.256, 7.142], [5.51, 10.278, 5.579], [3.05, 5.536, 10.545], [1.514, 7.102, 1.568], [2.114, 3.046, 3.286], [6.628, 3.823, 6.102], [8.904, 5.145, 1.513], [2.034, 7.386, 6.422], [4.454, 2.781, 7.732], [2.349, 9.575, 8.826], [3.028, 5.205, 2.517], [8.177, 8.921, 5.791], [5.751, 6.1, 10.225]], "O": [[8.678, 0.82, 8.952], [4.634, 10.049, 2.641], [2.562, 1.07, 5.072], [5.539, 7.698, 5.994], [6.349, 6.077, 7.66], [10.034, 2.833, 10.526], [8.788, 0.99, 0.688], [8.111, 9.638, 2.035], [8.179, 6.817, 9.34], [9.355, 8.446, 3.673], [8.793, 0.918, 3.191], [0.86, 3.392, 8.791], [9.664, 9.61, 7.588], [5.811, 5.631, 4.221], [2.609, 1.38, 8.837], [9.882, 3.215, 3.096], [0.996, 5.192, 7.051], [1.387, 7.591, 9.886], [2.012, 5.189, 4.664], [3.832, 8.095, 10.725], [4.759, 3.542, 1.157], [8.833, 9.517, 10.157], [8.391, 4.975, 4.286], [4.184, 3.197, 5.048], [10.761, 1.181, 4.706], [6.44, 6.367, 1.748], [1.113, 2.793, 6.342], [9.477, 3.671, 6.967], [6.778, 8.16, 0.185]], "Si": [[6.444, 8.888, 5.282], [7.761, 8.344, 9.707], [6.865, 4.421, 4.481], [4.982, 6.642, 7.051], [7.908, 0.421, 1.901], [0.647, 3.583, 10.38], [3.335, 2.158, 4.136], [7.881, 3.866, 7.324], [5.7, 2.613, 2.192], [9.637, 1.306, 10.189], [6.994, 5.66, 9.092], [5.815, 6.846, 3.159], [2.765, 6.928, 2.744], [0.297, 3.778, 7.314], [2.291, 5.712, 6.194], [0.642, 10.804, 0.967], [2.867, 8.466, 7.555], [3.323, 4.344, 0.999], [1.511, 6.33, 0.065], [1.432, 0.209, 8.731], [10.238, 1.647, 3.252], [1.665, 8.609, 5.268], [4.19, 6.726, 9.88], [1.114, 1.287, 5.802], [8.6, 4.184, 2.835], [4.807, 3.762, 6.444], [2.416, 8.83, 10.372], [1.179, 8.68, 2.121]]}}, "structure_relaxed_by_dft": {"cubic_cell_side_angstrom": 10.758, "positions_angstrom": {"B": [[4.237, 10.012, 5.784], [9.252, 9.168, 2.526], [2.361, 4.45, 3.509], [4.95, 8.783, 2.99], [8.235, 9.119, 7.12], [9.828, 5.256, 0.67], [10.602, 9.939, 6.752], [5.085, 0.487, 2.503], [3.575, 2.111, 8.277], [9.381, 8.759, 4.959], [1.545, 2.532, 1.995], [6.35, 6.852, 0.519], [8.628, 10.125, 8.858]], "N": [[7.585, 4.08, 8.835], [0.384, 0.479, 10.071], [1.827, 8.166, 3.655], [4.463, 1.662, 3.026], [6.253, 0.977, 1.744], [1.895, 3.216, 0.745], [0.193, 5.22, 10.63], [3.961, 5.301, 6.531], [3.013, 9.498, 6.129], [1.986, 9.7, 0.96], [7.428, 9.275, 8.282], [4.244, 7.527, 2.774], [10.724, 9.16, 5.554], [4.052, 7.383, 8.249], [6.908, 3.475, 2.983], [6.231, 8.399, 3.606], [10.498, 9.554, 1.926], [0.633, 1.377, 2.043], [0.724, 0.265, 7.133], [5.489, 10.291, 5.525], [3.033, 5.514, 10.484], [1.464, 7.045, 1.573], [2.062, 3.037, 3.298], [6.587, 3.778, 6.06], [8.837, 5.156, 1.471], [2.016, 7.369, 6.432], [4.521, 2.823, 7.793], [2.39, 9.562, 8.801], [3.027, 5.155, 2.49], [8.103, 8.847, 5.739], [5.755, 6.08, 10.175]], "O": [[8.731, 0.783, 8.839], [4.548, 10.006, 2.611], [2.511, 0.996, 4.992], [5.483, 7.699, 5.969], [6.346, 6.049, 7.605], [9.949, 2.823, 10.501], [8.718, 0.914, 0.632], [8.046, 9.573, 2.04], [8.196, 6.735, 9.299], [9.32, 8.367, 3.657], [8.712, 0.938, 3.149], [0.837, 3.345, 8.746], [9.533, 9.609, 7.565], [5.74, 5.6, 4.227], [2.631, 1.407, 8.804], [9.819, 3.239, 3.095], [0.969, 5.163, 7.001], [1.406, 7.587, 9.834], [2.013, 5.233, 4.616], [3.848, 8.064, 10.702], [4.737, 3.513, 1.106], [9.013, 9.343, 10.005], [8.325, 5.014, 4.246], [4.105, 3.141, 5.089], [10.637, 1.2, 4.726], [6.391, 6.318, 1.763], [1.18, 2.77, 6.315], [9.445, 3.59, 6.894], [6.841, 8.102, 0.213]], "Si": [[6.381, 8.872, 5.228], [7.805, 8.28, 9.665], [6.819, 4.403, 4.457], [4.97, 6.616, 7.02], [7.841, 0.405, 1.865], [0.62, 3.563, 10.333], [3.285, 2.138, 4.12], [7.851, 3.796, 7.272], [5.664, 2.605, 2.162], [9.59, 1.294, 10.115], [6.989, 5.611, 9.042], [5.751, 6.811, 3.157], [2.71, 6.857, 2.754], [0.304, 3.735, 7.262], [2.276, 5.702, 6.173], [0.632, 0.002, 0.979], [2.88, 8.437, 7.544], [3.301, 4.315, 0.971], [1.496, 6.309, 0.05], [1.46, 0.237, 8.712], [10.154, 1.664, 3.252], [1.655, 8.586, 5.27], [4.195, 6.696, 9.847], [1.097, 1.268, 5.768], [8.545, 4.211, 2.8], [4.781, 3.745, 6.441], [2.443, 8.814, 10.344], [1.16, 8.632, 2.126]]}}, "notes_on_the_results": {"known_limit": "Over the 6 cells of amorphous Si₆₈B₃₂ oxynitride with 50% N, 14 of the 78 B atoms have only two neighbours. The learned potential's fast quench often leaves such atoms, so boron's coordination here, and the properties that depend on it, needn't be a real glass's. "}, "run_times": ["melt and quench on the learned potential PET-MAD-S 1.6, 6 runs (99 to 104 atoms): 7,126 to 8,807 s each on 4 vCPUs (AMD EPYC).", "r²SCAN+rVV10 relaxation in VASP, 6 runs (99 to 104 atoms): 191 to 1,734 s each on 16 vCPUs (AMD EPYC, Intel Xeon).", "r²SCAN response to a field in VASP, 3 runs (99 to 101 atoms): 464 to 1,180 s each on 16 vCPUs (AMD EPYC, Intel Xeon).", "r²SCAN response to a field in VASP (again, by damped steps, as the Born charges had missed their sum rule) (99 atoms): 1,432 s on 16 vCPUs (AMD EPYC).", "r²SCAN+rVV10 force constants in VASP, 3 runs (99 to 101 atoms): 329 to 557 s each on 16 vCPUs (AMD EPYC, Intel Xeon).", "r²SCAN+rVV10 elastic constants in VASP, 6 runs (99 to 104 atoms): 502 to 5,782 s each on 16 vCPUs (Intel Xeon).", "HSE06 levels in VASP, 4 runs (99 to 104 atoms): 74 to 1,548 s each on 16 vCPUs (AMD EPYC, Intel Xeon).", "r²SCAN optical spectrum in VASP, 4 runs (99 to 104 atoms): 356 to 651 s each on 16 vCPUs (AMD EPYC, Intel Xeon).", "r²SCAN response to a field in VASP, with no result: 140 s on 16 vCPUs (AMD EPYC)."]}